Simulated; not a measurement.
{"formula": "LiMgAs", "space_group": "F-43m", "property": "Pockels effect", "method": {"name": "r²SCAN perturbation theory for χ⁽²⁾, the Raman tensors, the Born charges and the vibrations at Γ, in a clamped cell at 0 K and at low optical frequency", "program": "The DFT code, with our own scripts for combining those by Veithen, Gonze and Ghosez's formula", "known_error": "In our tests on ten bulk crystals with gaps over 1.5 eV in r²SCAN, a main entry was typically 16% from the measured one and 0.6 to 1.3 times it, but three or four times off against films of AlN and GaN, and other entries were rougher."}, "notes": ["r is in Voigt's notation, with x, y and z along a, b and c. Symmetry gives the entries that aren't listed, and all change sign in the inverted crystal.", "Each largest value is over all polarisations of the light and directions of the field. The field's sense, which isn't given, is the one that makes r positive, and its parts' signs follow that.", "A field E changes the refractive index n by −n³rE/2.", "A direction in square brackets is a lattice vector's.", "The remaining notes are on the crystal's structure and ground state.", "The gap in r²SCAN is typically 20 to 30% too narrow, by our tests."], "structure": {"cell": {"a": 6.164}, "sites": [["Li", "4a", 0, 0, 0], ["Mg", "4b", 0.5, 0.5, 0.5], ["As", "4c", 0.25, 0.25, 0.25]], "relaxed_in": "r²SCAN", "starting_structure": "a calculated one from the Materials Project"}, "values": {"largest_r_pm_per_V": 2.08, "largest_n3r_pm_per_V": 36.9, "largest_n3r_over_the_permittivity_along_the_field_pm_per_V": 3.27, "of_the_largest_r": {"light_polarised": "along [111]", "field": "along [111]", "electrons_part_pm_per_V": 1.62, "ions_part_pm_per_V": 0.45, "clamped_permittivity_along_the_field": 11.3, "vibrations_that_give_most": [{"frequency_cm-1": 250, "part_pm_per_V": 0.24, "kinetic_energy": "62% on Mg and 29% on As"}, {"frequency_cm-1": 327, "part_pm_per_V": 0.21, "kinetic_energy": "84% on Li and 15% on Mg"}]}, "r_pm_per_V": {"r41": 1.8}, "electrons_parts_pm_per_V": {"r41": 1.4}, "ions_parts_pm_per_V": {"r41": 0.39}, "refractive_index": 2.61}, "ground_state": {"method": "r²SCAN", "program": "dft", "energy_above_hull_meV_per_atom": 0, "magnetic_order": "none"}, "notes_on_the_results": {"notes": ["The electrons' response keeps r²SCAN's own gap, which is about 1.8 eV on its k-mesh, though a mesh can miss the band edges. The cell is clamped, as above its acoustic resonances, so the part that a piezoelectric strain adds is left out.", "The product n³r is largest for about the same light and field as r.", "The ratio of n³r to the clamped permittivity along the field is largest for about the same light and field as r."]}, "run_times": {"this_property": ["r²SCAN DFPT Raman tensors and χ⁽²⁾ with their ground state (3 atoms, 6×6×6 k-mesh, 9×9×9 k-mesh for the density and further k-points of its own for the field's response): 20 s on 16 vCPUs (AMD EPYC).", "r²SCAN DFPT Γ-point phonons, permittivity and Born charges with their ground state (3 atoms, 6×6×6 k-mesh, further k-points of its own for the field's response): 10 s on 4 vCPUs (AMD EPYC 9R45).", "Together these used 6.0 vCPU-minutes."]}}